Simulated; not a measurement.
{"formula": "Ba3Au2", "space_group": "P-3m1", "property": "relaxed structure and formation energy", "method": {"name": "r²SCAN", "program": "dft", "known_error": "On alloys and other crystals with few anions or none in our tests, it missed measured formation enthalpies by 0.05 eV per atom and volumes by 1.5% on average. Its competing phases and elements may have used any of our builds. Put on one zero, their energies agreed within 0.13 meV per atom in nine of ten, but about one magnetic run in fifty ended in another state."}, "notes": ["A learned potential took the relaxation's first steps, and DFT finished it. No distortion of lower symmetry was looked for, except any that an order of spins or orbitals brings, so the crystal may be unstable against one.", "The values with spin–orbit coupling rest on a further run, with no atom moved. All the others leave it out.", "The hull is built from a list of measured and predicted phases of these elements, in the same method. Most of those were relaxed by a learned potential and then loosely by DFT, which in a few left the potential's cell as it was.", "In our tests the cohesive energies of 22 transition metals missed by 0.4 eV per atom on average, and a compound carries its elements' errors in proportion.", "The states at the Fermi level are averaged over about 0.1 eV.", "A label such as Ba1 counts that element's sites, in the structure's order.", "The formation energy is relative to bcc Ba and fcc Au."], "structure": {"cell": {"a": 5.618, "c": 6.914}, "sites": [["Ba", "1a", 0, 0, 0], ["Ba", "2d", "1/3", "2/3", 0.3244], ["Au", "2d", "1/3", "2/3", 0.8171]], "relaxed_in": "r²SCAN", "before_relaxation": {"source": "a calculated one from the Alexandria database", "space_group": "P-3m1", "cell": {"a": 5.69, "c": 6.987}, "sites": [["Ba", "1a", 0, 0, 0], ["Ba", "2d", "1/3", "2/3", 0.3242], ["Au", "2d", "1/3", "2/3", 0.815]]}}, "values": {"formation_energy_eV_per_atom": -0.644, "energy_above_hull_meV_per_atom": 13, "cohesive_energy_eV_per_atom": 3.24, "band_gap_eV": 0.0, "states_at_fermi_level_per_eV_per_atom": 0.64, "unenhanced_sommerfeld_coefficient_mJ_per_K2_per_mol_of_atoms": 1.5, "density_g_per_cm3": 7.08, "volume_Å3_per_atom": 37.79, "magnetic_order": "none", "formation_energy_with_spin_orbit_eV_per_atom": -0.644, "band_gap_with_spin_orbit_eV": 0.0, "states_at_fermi_level_with_spin_orbit_per_eV_per_atom": 0.66, "dimensions_of_bonding": 3, "is_polar": false, "nearest_neighbours_Å": {"Ba–Au": 3.39}, "neighbours": {"Ba1": "6 Au at 3.48 Å and 6 Ba at 3.94 Å", "Ba2": "5 Au (3 at 3.39, 1 at 3.41 and 1 at 3.51 Å) and 6 Ba (3 at 3.94 and 3 at 4.05 Å)", "Au": "8 Ba at 3.39 to 3.51 Å [cube]"}, "lowest_mixture_of_other_formulas": [{"formula": "Ba5Au4", "space_group": "P2_1/c", "share_of_atoms": 0.6, "formation_energy_eV_per_atom": -0.713, "structure_is_by_analogy": true}, {"formula": "Ba2Au", "space_group": "Fd-3m", "share_of_atoms": 0.4, "formation_energy_eV_per_atom": -0.562, "structure_is_from": "Alexandria"}], "energy_above_that_mixture_meV_per_atom": 8}, "notes_on_the_results": {"notes": ["The crystal lies 13 meV per atom above another structure of this formula, one from the Materials Project in space group R-3. That structure has a formation energy of −0.657 eV per atom and 38.3 Å³ per atom, and is listed with 15 atoms in its primitive cell. On its own mesh of k-points, that structure's gap is zero in r²SCAN. The Materials Project or the COD lists a sample in that space group.", "No lower state came from starting with parallel or opposed spins."]}, "run_times": {"relaxation_and_ground_state": ["The learned potential PET-MAD, first guess at the structure, which DFT may not use (5 atoms): 11 s on 4 vCPUs (AMD EPYC).", "r²SCAN single point, 10 runs: from 7 s (5 atoms, 240 k-points, light settings) to 48 s (10 atoms, 144 k-points, spin-polarised, light settings) on 4 vCPUs (Intel Xeon), summing to 3.9 min.", "r²SCAN single point (10 atoms, 144 k-points, spin-polarised, light settings): 18 s on 16 vCPUs (Intel Xeon).", "r²SCAN relaxation (5 atoms, 288 k-points, 5 steps): 19 s on 4 vCPUs (Intel Xeon).", "r²SCAN relaxation (5 atoms, 525 k-points, 4 steps): 12 s on 16 vCPUs (Intel Xeon).", "r²SCAN single point with band energies (5 atoms, 288 k-points, bands at 131 k-points): 18 s on 4 vCPUs (Intel Xeon).", "r²SCAN single point with density of states (5 atoms, 5×5×5 k-mesh, 10×10×10 k-mesh for the density of states): 22 s on 4 vCPUs (Intel Xeon).", "r²SCAN+SOC single point with density of states (5 atoms, 5×5×5 k-mesh, 10×10×10 k-mesh for the density of states): 18 s on 16 vCPUs (Intel Xeon).", "Together these used 33 vCPU-minutes."]}}